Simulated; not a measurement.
{"formula": "LiSrAl3N4", "space_group": "P-1", "property": "relaxed structure and ground state", "method": {"name": "MS2", "program": "VASP 6.6.1", "in_general": "The crystal is relaxed with density functional theory in VASP, a plane-wave PAW code, using MS2, a meta-GGA functional, with spin. DFT starts from a learned potential's guess (PET-MAD or PET-OMat) where that lies near the starting structure, and from the starting structure too where the guess goes far. A few collinear magnetic orders are tried wherever a moment survives, and the relaxation keeps the starting symmetry unless such an order lowers it. All this is at 0 K, for perfectly ordered crystals, without zero-point energy, spin–orbit coupling, a Hubbard U or long-range dispersion forces. VASP gives the energies, forces and stresses, and our own optimiser moves the atoms and the cell, with the stress corrected for the finite cutoff. In our tests, runs on one structure settled in states up to 0.17 eV per atom apart, and volumes were up to 8% too small."}, "structure": {"cell": {"a": 5.824, "b": 7.455, "c": 9.9, "alpha": 83.55, "beta": 76.8, "gamma": 79.57}, "sites": [["Li", "2i", 0.0333, 0.1749, 0.3871], ["Li", "2i", 0.2913, 0.3193, 0.8553], ["Sr", "2i", 0.4769, 0.1155, 0.1285], ["Sr", "2i", 0.497, 0.366, 0.3725], ["Al", "2i", 0.031, 0.9385, 0.1247], ["Al", "2i", 0.052, 0.4539, 0.6236], ["Al", "2i", 0.0628, 0.7031, 0.8673], ["Al", "2i", 0.3204, 0.0569, 0.6001], ["Al", "2i", 0.325, 0.5595, 0.102], ["Al", "2i", 0.3313, 0.7919, 0.3528], ["N", "2i", 0.1157, 0.4161, 0.2206], ["N", "2i", 0.127, 0.145, 0.9954], ["N", "2i", 0.1498, 0.633, 0.4721], ["N", "2i", 0.1576, 0.9088, 0.7385], ["N", "2i", 0.3029, 0.7907, 0.1674], ["N", "2i", 0.3309, 0.2949, 0.6446], ["N", "2i", 0.338, 0.0236, 0.4112], ["N", "2i", 0.3483, 0.5678, 0.9076]], "relaxed_in": "MS2", "starting_structure": "a calculated one from the Materials Project", "before_relaxation": {"space_group": "P-1", "cell": {"a": 5.885, "b": 7.531, "c": 9.998, "alpha": 83.58, "beta": 76.82, "gamma": 79.55}, "sites": [["Li", "2i", 0.0327, 0.1745, 0.3875], ["Li", "2i", 0.2906, 0.3201, 0.8559], ["Sr", "2i", 0.4762, 0.1165, 0.1283], ["Sr", "2i", 0.4975, 0.3653, 0.3737], ["Al", "2i", 0.0309, 0.9382, 0.1246], ["Al", "2i", 0.052, 0.4543, 0.6234], ["Al", "2i", 0.0642, 0.7037, 0.867], ["Al", "2i", 0.3211, 0.0572, 0.6], ["Al", "2i", 0.3244, 0.559, 0.1023], ["Al", "2i", 0.3319, 0.7915, 0.3521], ["N", "2i", 0.1137, 0.4163, 0.2202], ["N", "2i", 0.1263, 0.1449, 0.9961], ["N", "2i", 0.1512, 0.6319, 0.4711], ["N", "2i", 0.1591, 0.9097, 0.7389], ["N", "2i", 0.302, 0.7906, 0.1673], ["N", "2i", 0.3308, 0.2953, 0.644], ["N", "2i", 0.338, 0.0226, 0.4116], ["N", "2i", 0.3492, 0.5691, 0.9077]]}}, "values": {"volume_Å3_per_atom": 11.4, "density_g_per_cm3": 3.75, "formation_energy_eV_per_atom": -1.25, "band_gap_eV": 3.19, "least_direct_gap_eV": 3.47, "magnetic_order": "none"}, "notes_on_the_results": {"notes": ["Relaxed LiSrAl₃N₄: space group P-1, 36 atoms in the primitive cell, 11.40 Å³ per atom, 3.75 g/cm³", "Neighbours: Li1 has 4 N (3 at 1.97 to 2.09 and 1 at 2.34 Å) [LiN₄, with angles of 89 to 121°]. Li2 has 4 N at 1.99 to 2.33 Å [LiN₄, with angles of 89 to 122°]. Sr1 and Sr2 have 8 N at 2.63 to 2.98 Å [SrN₈ cube; more N from 3.53 Å]. Al1 and Al4 have 4 N at 1.86 to 1.97 Å and 2 Al at 2.62 to 2.64 Å [AlN₄, with angles of 93 to 120°]. Al2, Al3, Al5 and Al6 have 4 N at 1.87 to 1.96 Å and 1 Al at 2.62 to 2.64 Å [AlN₄, with angles of 93 to 119°]. N1 and N5 have 3 Al at 1.86 to 1.89 Å, 1 Li at 2.33 to 2.34 Å and 2 Sr at 2.75 to 2.98 Å. N2, N3, N4, N6, N7 and N8 have 3 Al at 1.86 to 1.97 Å, 1 Li at 1.97 to 2.09 Å and 2 Sr at 2.63 to 2.87 Å. The shortest Li–Al distance is 2.69 Å, Sr–Al 3.08 Å, Sr–Sr 3.16 Å, Li–Sr 3.20 Å and Li–Li 3.26 Å.", "Formation energy: −1.250 eV per atom, from bcc Li (space group Im-3m), fcc Sr (space group Fm-3m), fcc Al (space group Fm-3m) and N₂ molecules.", "Magnetism: no moments survive from a start with parallel spins.", "Band gap (MS2): 3.19 eV, indirect, from a point near k = (0.13, 0.32, 0.5) to the zone-boundary point k = (0.5, 0.5, 0.5). The least direct gap is 3.47 eV, at a point near k = (0.24, 0.41, 0.55). Here k is in the reciprocal axes of the conventional cell."]}, "run_times": {"this_calculation": ["The learned potential PET-MAD, first guess at the structure, which DFT may not use (36 atoms): 16 s on 4 vCPUs (AMD EPYC).", "VASP, MS2 single point, 2 runs (36 atoms): 4.5 min (18 k-points, spin-polarised, light settings) and 12 min (60 k-points) on 16 vCPUs.", "The learned potential PET-OMat, finite-difference Hessian to precondition DFT's relaxation (36 atoms): 20 s on 4 vCPUs (Intel Xeon).", "VASP, MS2 relaxation (36 atoms, 18 k-points, 3 steps): 8.2 min on 16 vCPUs (Intel Xeon).", "VASP, MS2 single point with band energies (36 atoms, 30 k-points, bands at 200 k-points): 51 min on 16 vCPUs (AMD EPYC).", "Together these used 20 vCPU-hours."]}}